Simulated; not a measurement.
{"formula": "Ca5V3O12F", "space_group": "P6_3/m", "property": "orbital make-up of the electronic states", "method": {"name": "r²SCAN, with Löwdin's projections of the states", "program": "our DFT code", "known_error": "In our tests on 61 crystals, our DFT code and VASP agreed within 0.05 eV on a centre and 1 point on a share nine times in ten, but another choice of orbitals often changes a share by 10 to 60% of itself, and typically moves a centre by 0.1 eV, or by 0.3 for an early metal's d and 0.7 for a metal's p."}, "notes": ["Our DFT code projects the states on free atoms' orbitals, made orthogonal by Löwdin's method, and our own script averages over energy, so counts and shares are approximate.", "A shell's centre is the mean energy of the middle 80% of its filled states, over all its element's atoms, and its marks are the means around their 10% and 90% points. Its count includes its share of the bonds, so a formally empty shell has one too.", "What a shell has below the lowest energy that is counted, as in the 2s bands of N, O and F, is left out, so its count can be short.", "Energies are from the valence-band top, and states are counted down to −12 eV. A shell may have gaps between its marks, so its centre is a mean and needn't be a level. Weight in a distant band can pull a mark far out, and the centre too.", "The shares of the highest filled and the lowest empty state are means over any states that are degenerate with them. Those within 0.3 eV can differ, since a flatter band nearby can outweigh that state.", "The rest of the states lies in shells that aren't named, such as most elements' outer s, or in no orbital, as between the atoms. Most metals' empty p shells aren't projected on, so their neighbours' counts and shares take in part of that weight.", "The empty d shell of Ca is projected on for the shares, and not for the counts.", "The d shell of Ca is wide enough to take in part of the neighbours' states, so its weight in the filled states can be too high.", "The remaining notes are on the crystal's structure and ground state.", "In our tests on thirteen oxides of pentavalent V, the gap in r²SCAN was from 13% narrower than the measured one to 30% wider, and more often wider."], "values": {"filled_shells": {"V 3d": {"electrons_per_atom": 3.0, "centre_eV": -2.77, "lower_mark_eV": -3.4, "upper_mark_eV": -1.8}, "O 2p": {"electrons_per_atom": 5.0, "centre_eV": -1.66, "lower_mark_eV": -3.1, "upper_mark_eV": -0.3}, "F 2p": {"electrons_per_atom": 5.8, "centre_eV": -2.45, "lower_mark_eV": -3.0, "upper_mark_eV": -1.9}}, "shares_within_0.3_eV_of_the_valence_band_top_percent": {"O 2p": 96, "Ca 3d": 2, "V 3d": 1, "the rest": 1}, "shares_within_0.3_eV_of_the_conduction_band_bottom_percent": {"V 3d": 69, "O 2p": 24, "Ca 3d": 4, "the rest": 3}, "shares_of_the_highest_filled_state_percent": {"O 2p": 97, "Ca 3d": 1, "V 3d": 1, "the rest": 1}, "shares_of_the_lowest_empty_state_percent": {"V 3d": 70, "O 2p": 20, "Ca 3d": 6, "the rest": 4}}, "structure": {"cell": {"a": 9.74, "c": 6.943}, "sites": [["Ca", "4f", "1/3", "2/3", 0.0018], ["Ca", "6h", 0.2437, 0.006, 0.25], ["V", "6h", 0.4002, 0.3711, 0.25], ["O", "6h", 0.1706, 0.6769, 0.25], ["O", "6h", 0.5281, 0.1329, 0.25], ["O", "12i", 0.0883, 0.3358, 0.5568], ["F", "2a", 0, 0, 0.25]], "relaxed_in": "r²SCAN", "starting_structure": "a calculated one from the Alexandria database"}, "ground_state": {"method": "r²SCAN", "program": "our DFT code", "energy_above_hull_meV_per_atom": 0, "magnetic_order": "none"}, "run_times": {"this_property": ["Our DFT code, r²SCAN single point with density of states, 2 runs (42 atoms, 36 k-points, 392-point k-mesh for the density of states): 39 to 46 s each on 16 vCPUs (AMD EPYC).", "Of these, the runs added for the analysis of the shells (methods run: r²SCAN) used 10 vCPU-minutes.", "Of these, the runs added for the analysis of the band edges (methods run: r²SCAN) used 12 vCPU-minutes.", "A calculation may also rest on runs that weren't added for it."]}}